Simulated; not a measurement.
{"formula": "BaLa2CrN4", "space_group": "Cmcm", "property": "phonon spectrum", "method": {"name": "harmonic phonons by finite displacements in r²SCAN", "program": "Our DFT code for the forces and phonopy 4.13 for the interpolation, with our own scripts for the force constants and sums", "known_error": "In our tests of r²SCAN, 11 of 136 crystals with a measured structure had an imaginary mode, and in 7 crystals whose lowest mode was at 20i to 73i cm⁻¹, VASP's lay within 9 cm⁻¹ of it."}, "notes": ["The force constants are from frozen waves at 6 distinct wavevectors, on a superlattice that is at least 7 Å across. The softest waves were calculated again with more k-points.", "The electrons are smeared by 0.15 eV, which weakens any anomaly that comes from the Fermi surface.", "The zone's boundary is listed only where a wave doubles the cell.", "The k-points can move a metal's low modes far: in our tests a denser mesh raised one by half in one metal, and made a large imaginary one real in another.", "The spectrum is that of this magnetic state, and weak moments that the real metal lacks could hide an instability.", "The dispersion's lines are in the reciprocal axes of the conventional cell, and run from Γ up to the wave that doubles the primitive cell. A point with * is interpolated, which is least sure for the lowest branches, and can make a real mode imaginary. On a superlattice under 10 Å across, a low mode with * can be off by half or more, as one was in our test of HfVGe.", "A negative frequency is an imaginary one.", "Wavevectors q are in the reciprocal axes of the conventional cell. After ≡ comes the shortest equivalent one.", "The remaining notes are on the crystal's structure and ground state.", "r²SCAN can give a metal moments that are too large, or that the real one lacks, and can choose the wrong order."], "caution": "Some of these results are doubtful; see the notes after them.", "structure": {"cell": {"a": 3.608, "b": 12.629, "c": 12.374}, "sites": [["Ba", "4c", 0, 0.093, 0.25], ["La", "8f", 0, 0.3687, 0.0414], ["Cr", "4c", 0, 0.8216, 0.25], ["N", "4a", 0, 0, 0], ["N", "4c", 0, 0.3916, 0.25], ["N", "8f", 0, 0.2585, 0.6311]], "relaxed_in": "r²SCAN", "starting_structure": "a calculated one from the Alexandria database"}, "values": {"has_imaginary_modes": true, "most_imaginary_frequency_cm-1": -41, "most_imaginary_at": "q = (1, 0, 0) ≡ (0, 1, 0)", "highest_frequency_cm-1": 684, "optical_frequencies_at_gamma_cm-1": [-23, 60, 60, 62, 64, 73, 75, 77, 85, 104, 108, 119, 125, 130, 139, 151, 157, 163, 175, 186, 193, 197, 229, 235, 240, 261, 262, 265, 277, 288, 302, 307, 335, 335, 371, 379, 401, 408, 417, 437, 480, 540, 587, 671, 684], "frequencies_at_zone_boundary_cm-1": {"q = (1, 0, 0) ≡ (0, 1, 0)": [-41, 53, 53, 65, 67, 68, 74, 74, 78, 84, 86, 87, 94, 108, 110, 127, 143, 150, 150, 157, 158, 173, 197, 200, 212, 222, 226, 237, 244, 258, 265, 269, 269, 287, 309, 328, 336, 342, 355, 381, 408, 426, 457, 465, 563, 604, 661, 663], "q = (1/2, 1/2, 0)": [-22, 67, 68, 77, 87, 94, 95, 103, 106, 115, 116, 123, 127, 130, 136, 141, 154, 165, 169, 173, 185, 200, 211, 213, 234, 247, 258, 261, 273, 277, 286, 294, 307, 328, 328, 336, 341, 357, 359, 368, 374, 381, 421, 448, 462, 527, 579, 592], "q = (1, 0, 1/2) ≡ (0, 1, 1/2)": [10, 10, 59, 59, 67, 67, 70, 70, 86, 86, 91, 91, 105, 105, 118, 118, 147, 147, 150, 150, 167, 167, 204, 204, 209, 209, 233, 233, 256, 256, 259, 259, 300, 300, 300, 300, 336, 336, 374, 374, 434, 434, 445, 445, 583, 583, 663, 663], "q = (0, 0, 1/2)": [28, 28, 39, 39, 46, 46, 67, 67, 76, 76, 77, 77, 97, 97, 128, 128, 141, 141, 146, 146, 174, 174, 188, 188, 227, 227, 240, 240, 257, 257, 259, 259, 300, 300, 335, 335, 341, 341, 393, 393, 410, 410, 463, 463, 567, 567, 677, 677], "q = (1/2, 1/2, 1/2)": [44, 44, 74, 74, 86, 86, 95, 95, 116, 116, 121, 121, 131, 131, 142, 142, 157, 157, 179, 179, 182, 182, 211, 211, 239, 239, 260, 260, 274, 274, 296, 296, 316, 316, 330, 330, 343, 343, 359, 359, 402, 402, 422, 422, 488, 488, 590, 590]}, "dispersion_cm-1": {"(ζ, 0, 0)": {"ζ = 0": [-23, 0, 0, 0, 60, 60, 62, 64, 73, 75, 77, 85, 104, 108, 119, 125, 130, 139, 151, 157, 163, 175, 186, 193, 197, 229, 235, 240, 261, 262, 265, 277, 288, 302, 307, 335, 335, 371, 379, 401, 408, 417, 437, 480, 540, 587, 671, 684], "ζ = 1/2*": [-18, 67, 69, 77, 86, 92, 97, 102, 109, 111, 117, 121, 128, 141, 143, 143, 147, 160, 164, 174, 187, 198, 218, 218, 228, 234, 262, 267, 275, 276, 288, 292, 311, 327, 328, 337, 339, 350, 362, 366, 376, 382, 422, 446, 450, 537, 562, 607], "ζ = 1": [-41, 53, 53, 65, 67, 68, 74, 74, 78, 84, 86, 87, 94, 108, 110, 127, 143, 150, 150, 157, 158, 173, 197, 200, 212, 222, 226, 237, 244, 258, 265, 269, 269, 287, 309, 328, 336, 342, 355, 381, 408, 426, 457, 465, 563, 604, 661, 663]}, "(0, ζ, 0)": {"ζ = 0": [-23, 0, 0, 0, 60, 60, 62, 64, 73, 75, 77, 85, 104, 108, 119, 125, 130, 139, 151, 157, 163, 175, 186, 193, 197, 229, 235, 240, 261, 262, 265, 277, 288, 302, 307, 335, 335, 371, 379, 401, 408, 417, 437, 480, 540, 587, 671, 684], "ζ = 1/2*": [-22, 31, 34, 61, 63, 68, 71, 72, 75, 79, 79, 80, 97, 100, 108, 134, 134, 149, 157, 161, 166, 181, 193, 198, 202, 226, 229, 238, 256, 258, 270, 272, 280, 288, 308, 330, 340, 342, 367, 395, 408, 423, 454, 468, 547, 595, 668, 674], "ζ = 1": [-41, 53, 53, 65, 67, 68, 74, 74, 78, 84, 86, 87, 94, 108, 110, 127, 143, 150, 150, 157, 158, 173, 197, 200, 212, 222, 226, 237, 244, 258, 265, 269, 269, 287, 309, 328, 336, 342, 355, 381, 408, 426, 457, 465, 563, 604, 661, 663]}, "(0, 0, ζ)": {"ζ = 0": [-23, 0, 0, 0, 60, 60, 62, 64, 73, 75, 77, 85, 104, 108, 119, 125, 130, 139, 151, 157, 163, 175, 186, 193, 197, 229, 235, 240, 261, 262, 265, 277, 288, 302, 307, 335, 335, 371, 379, 401, 408, 417, 437, 480, 540, 587, 671, 684], "ζ = 1/4*": [6, 16, 20, 38, 52, 55, 55, 69, 73, 75, 76, 90, 97, 102, 124, 129, 133, 139, 147, 155, 169, 175, 185, 194, 205, 232, 242, 243, 249, 259, 262, 272, 292, 305, 317, 335, 335, 361, 384, 399, 407, 414, 446, 476, 548, 582, 673, 682], "ζ = 1/2": [28, 28, 39, 39, 46, 46, 67, 67, 76, 76, 77, 77, 97, 97, 128, 128, 141, 141, 146, 146, 174, 174, 188, 188, 227, 227, 240, 240, 257, 257, 259, 259, 300, 300, 335, 335, 341, 341, 393, 393, 410, 410, 463, 463, 567, 567, 677, 677]}}, "density_of_states": {"bin_width_cm-1": 40, "percent_of_modes": [2, 10, 14, 11, 9, 7, 9, 8, 9, 4, 6, 2, 1, 1, 2, 1, 1, 0], "percent_imaginary": 0.9}, "mean_frequency_cm-1": null, "zero_point_energy_meV_per_atom": null, "vibrational_entropy_J_per_K_mol_atoms": null, "isochoric_heat_capacity_J_per_K_mol_atoms": null}, "ground_state": {"method": "r²SCAN", "program": "our DFT code", "energy_above_hull_meV_per_atom": 90, "magnetic_order": "antiferromagnetic"}, "notes_on_the_results": {"notes": ["There are imaginary modes at 3 of the 6 wavevectors that were calculated. The lowest calculated mode is 41i cm⁻¹ at the zone-boundary point q = (1, 0, 0) ≡ (0, 1, 0). It has 67% of its kinetic energy on Ba and 30% on N, and moves the atoms mostly along c. N moves furthest. So in r²SCAN the crystal would distort at 0 K, but that functional can invent such a mode in a magnetic metal. In our test it gave a stable ferromagnet (hcp Co) a mode of about 250i cm⁻¹ in two codes, where PBEsol has a real one at 266 cm⁻¹.", "The sums over the modes don't count as values, since they need every mode to be real. With every imaginary mode, which is 0.9% of all, taken as a real one of the same size, the sums over the zone give a mean frequency of 242 cm⁻¹, a zero-point energy of 45.0 meV per atom, and at 298 K an entropy of 28.7 and a heat capacity of 21.7 J/(K·mol of atoms).", "It's calculated as a metal, without LO–TO splitting, so if the real crystal has a gap, the top of each band of modes may be too low.", "The forces are those of its calculated antiferromagnetic order at 0 K.", "The remaining notes are on the crystal's structure and ground state.", "The ground state's bands, in r²SCAN, touch or overlap only slightly, and that functional can close a real gap."]}, "run_times": {"this_property": ["Our DFT code, r²SCAN single point, 104 runs (spin-polarised): from 43 s (32 atoms, 96 k-points) to 9.8 min (32 atoms, 256 k-points) on 16 vCPUs, summing to 5.1 h.", "Our DFT code, r²SCAN single point, 18 runs (64 atoms, 128 k-points, spin-polarised): 3.3 to 14 min each on 32 vCPUs, summing to 2.1 h.", "phonopy, phonon spectrum and thermal properties from given force constants (16 atoms): 2 s on 4 vCPUs (Intel Xeon).", "phonopy, phonon density of states from given force constants (16 atoms): 2 s on 4 vCPUs (Intel Xeon).", "phonopy, phonon dispersion from given force constants (16 atoms): 1 s on 4 vCPUs (Intel Xeon).", "Together these used 150 vCPU-hours."]}}